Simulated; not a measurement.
{"formula": "Ba2DySbO6", "space_group": "Fm-3m", "property": "point defect", "of": {"defect": "Zr on Dy's site"}, "method": {"name": "HSE06 supercell at one k-point, with the atoms held where r²SCAN left them after a search in PBEsol, and corrected for its size", "program": "VASP 6.6.1, with our DFT code for the band gap and the permittivities, and pydefect 0.10.1 for the correction"}, "notes": ["Charges from +1 to −1 were calculated, in a supercell of 60 atoms whose images lie 10.3 Å apart. There, at one mean-value k-point, away from Γ, VASP relaxed ten defect structures with PBEsol, and then, with r²SCAN, the best at each charge that the defect held. A relaxation stops, often at its first step in the second functional, once it is predicted to gain under 4 meV more in the first or 8 meV in the second, and that gain is counted. One that runs out of steps may have up to 50 meV left. The size correction (after Kumagai and Oba) uses a static permittivity of 22.", "Where Zr has a partly filled d or f shell, its levels are less sure, since its structures and spins come from semilocal functionals, and a hybrid too can misplace such a shell.", "Each charge's spin was chosen at a k-point that splits degenerate levels, and in PBEsol unless another came close there, so a higher one may be the true one. Only the nearest neighbours are listed, so longer bonds may be left out.", "The remaining notes are on the crystal's structure and ground state.", "Dy is calculated as trivalent, with its 4f electrons held in the core, so their moment and levels are left out. Its PAW file is pslibrary's, regenerated with an added f projector that was set by agreement with VASP.", "The gap in r²SCAN is usually too narrow, but the 4f levels that are left out, above all Pr's and Tb's, can really lie inside a wide gap, and make the real one narrower still.", "The ground state's values with spin–orbit coupling are our DFT code's without it, plus the changes that VASP finds in r²SCAN, since our DFT code can't add it with our PAW files that hold 4f electrons in the core."], "caution": "Some of these results are doubtful; see the notes after them.", "values": {"host_band_gap_eV": 5.64, "stable_charges": [1, -1], "transition_levels": [{"charges": "+1/-1", "above_valence_band_eV": 4.49, "below_conduction_band_eV": 1.14}]}, "structure": {"cell": {"a": 8.434}, "sites": [["Ba", "8c", 0.25, 0.25, 0.25], ["Dy", "4a", 0, 0, 0], ["Sb", "4b", 0.5, 0.5, 0.5], ["O", "24e", 0.2639, 0, 0]], "relaxed_in": "r²SCAN", "starting_structure": "a measured one from the Crystallography Open Database"}, "ground_state": {"method": "r²SCAN", "program": "our DFT code", "energy_above_hull_meV_per_atom": 0, "magnetic_order_without_4f_moments": "none"}, "notes_on_the_results": {"notes": ["VASP then ran HSE06 on three of the defect's structures and on the perfect cell, with the atoms held. Those are the states that were stable in r²SCAN or might become so, with any other spin that lay lowest in PBEsol but that neither of the two could hold, and the hybrid hasn't tested any other charge. The valence-band top is the perfect cell's highest level, moved by r²SCAN's step from its k-point to the true top, and the gap of 5.6 eV is HSE06's by our DFT code. These values leave out spin–orbit coupling, which hardly changes the ground state's gap. The 4f electrons of Dy are held in the core, so any band edge, level or trapping that they would bring is left out.", "As the Fermi level rises through the gap, the defect's charge goes from +1 to −1. (+1/−1) lies 4.49 eV above the valence-band top and 1.14 eV below the conduction-band bottom. It takes more than one electron at once (negative U), and there the charge 0 lies 0.43 eV higher.", "Counting from the valence-band top, the study from r²SCAN's energies, in the same gap, has (+1/0) at 4.47 eV; (0/−1) unsettled at 4.71 eV. That study's energy at a charge of 0 isn't plain r²SCAN's, whose self-interaction tends to spread a carrier. The trapped electron's energy is taken from its orbital, as calculated in the same structure without that carrier. Not all of that study's levels are settled.", "At a charge of +1, it has 6 O at 2.12 Å, where Dy had 6 O at 2.23 Å. At a charge of −1, it has 6 O at 1.89 to 2.17 Å, where Dy had 6 O at 2.23 Å.", "With self-interaction taken out, the study in r²SCAN traps an electron 1.17 eV from the conduction-band bottom, at a charge of 0. Methods can differ by half an eV or more on such a carrier, even on one structure.", "HSE06 often makes so wide a gap too narrow, by a few tenths of an eV or, in the widest, by over 2 eV, so levels may lie further from one edge or both than is given, and one just inside the true gap may be missed."], "on_the_method": {"known_error": "Twenty donors' levels were 0.13 eV from measured ones on average, but the eight deeper than 0.1 eV were 0.3 off and the worst 1.2."}}, "run_times": {"this_property": ["Our DFT code, r²SCAN single point (10 atoms, 4×4×4 k-mesh): 7 s on 4 vCPUs (Intel Xeon Platinum 8488C).", "Our DFT code, HSE06 single point with band energies (10 atoms, 4×4×4 k-mesh, bands at 1 k-point): 17 s on 16 vCPUs (Intel Xeon).", "Our DFT code, r²SCAN single point with band energies (10 atoms, 5×5×5 k-mesh, bands at 4 k-points): 6 s on 4 vCPUs (Intel Xeon).", "Our DFT code, r²SCAN DFPT Γ-point phonons, permittivity and Born charges with their ground state (10 atoms, 4×4×4 k-mesh, 4×4×4 k-mesh for the field's response in a reduced basis, 8×8×8 k-mesh for the sum of the electric susceptibility): 5.1 min on 4 vCPUs (Intel Xeon 6975P-C).", "pydefect, finite-size charge corrections, 15 runs: 2 to 3 s each on 4 vCPUs (AMD EPYC), summing to 41 s.", "Its runs, timed or not, include those on the perfect crystal, and the semilocal search for the defect's structures."]}}